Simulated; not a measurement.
{"formula": "Zn2TiO4", "space_group": "P4_322", "property": "spin–orbit splittings at the band edges", "method": {"name": "r²SCAN with spin–orbit coupling", "program": "dft", "known_error": "In our tests on 11 semiconductors with no atom heavier than tellurium, r²SCAN's split-off energies were typically 5% under the measured ones (in Carrier and Wei, arXiv:cond-mat/0403409), while its gaps are usually too narrow, and its spin splittings have had only one test against measurement (Sakano et al., arXiv:1205.3005)."}, "notes": ["The bands, and so the gap, were made self-consistent with spin–orbit coupling, with no atom moved.", "Coordinates of k are in the reciprocal axes of the conventional cell.", "The remaining notes are on the crystal's structure and ground state.", "The gap in r²SCAN is typically 20 to 30% too narrow, by our tests."], "values": {"r²SCAN_gap_without_the_coupling_eV": 2.79, "r²SCAN_gap_with_the_coupling_eV": 2.78, "valence_top_at": "near k = (0, 0, 0.09)", "conduction_bottom_at": "Γ", "valence_spin_splitting_meV": 7, "valence_spin_splitting_coefficient_α_eV_Å": 0.06, "conduction_spin_splitting_meV": 0, "conduction_spin_splitting_coefficient_α_eV_Å": "under 0.05"}, "measured": ["Measured on Zn2TiO4 (cubic inverse spinel, Fd-3m): optical gap 3.56 eV (direct Tauc plot, phase assigned within multiphase powder, diffuse reflectance Tauc plot).", "Measured on Zn2TiO4 (cubic inverse spinel, Fd-3m): optical gap 3.44 eV (direct Tauc plot, phase assigned within multiphase powder, diffuse reflectance Tauc plot)."], "structure": {"cell": {"a": 6, "c": 8.38}, "sites": [["Zn", "4a", 0, 0.2432, 0], ["Zn", "4c", 0.2533, 0.2533, 0.625], ["Ti", "4b", 0.5, 0.2377, 0], ["O", "8d", 0.0244, 0.2647, 0.2502], ["O", "8d", 0.2651, 0.4845, 0.0168]], "relaxed_in": "r²SCAN", "starting_structure": "a measured one from the Crystallography Open Database"}, "ground_state": {"method": "r²SCAN", "program": "dft", "energy_above_hull_meV_per_atom": 12, "magnetic_order": "none"}, "notes_on_the_results": {"notes": ["Without the coupling, neither edge is a threefold level that lies clear of the other bands, so no split-off energy is given.", "Spins at the valence edge: the band's two branches lie 6.7 meV apart. The edge lies 0.070 Å⁻¹ from Γ, where time reversal makes them meet, and 1.9 meV higher than the band there. Near Γ they part by 2αk, with a linear coefficient α of 0.06 eV Å along [0 0 1] and next to nothing across it. The spins keep mostly to one axis, along [0 0 1]. Their component along it makes up 100% of their squared length, with each direction of k weighted by its splitting squared.", "Spins at the conduction edge: the band's two branches lie within 1 meV of each other. Near Γ they have no splitting that is linear in k, or one with a coefficient under 0.05 eV Å."]}, "run_times": {"this_property": ["r²SCAN+SOC single point with band energies (28 atoms, 36 k-points, with a search for the band edges): 5.7 min on 16 vCPUs (AMD EPYC)."]}}